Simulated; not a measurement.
{"formula": "Pt2NiAl", "space_group": "P4/mmm", "property": "relaxed structure and formation energy", "method": {"name": "r²SCAN", "program": "our DFT code", "known_error": "On magnetic metals in our tests, it missed measured formation enthalpies by 0.08 eV per atom and volumes by 2% on average. Its competing phases and elements may have used one too. Put on one zero, their energies agreed within 0.13 meV per atom in nine of ten, but about one magnetic run in fifty ended in another state."}, "notes": ["A learned potential took the relaxation's first steps, and DFT finished it. No distortion of lower symmetry was looked for, except any that an order of spins or orbitals brings, so the crystal may be unstable against one.", "The values with spin–orbit coupling rest on a further run, with no atom moved and the spins started along c. All the others leave it out. In our tests on six compounds, our DFT code and VASP differed by 0.01 eV per atom on average in the coupling's effect on the formation energy.", "The hull is built from a list of measured and predicted phases of these elements, in the same method. Most of those were relaxed by a learned potential and then loosely by DFT, which in a few left the potential's cell as it was.", "In our tests the cohesive energies of 22 transition metals missed by 0.4 eV per atom on average, and a compound carries its elements' errors in proportion.", "The states at the Fermi level are averaged over about 0.1 eV.", "The formation energy is relative to fcc Pt, ferromagnetic fcc Ni and fcc Al.", "r²SCAN can give a metal moments that are too large, or that the real one lacks, and can choose the wrong order."], "structure": {"cell": {"a": 3.89, "c": 3.577}, "sites": [["Pt", "2e", 0, 0.5, 0.5], ["Ni", "1a", 0, 0, 0], ["Al", "1c", 0.5, 0.5, 0]], "relaxed_in": "r²SCAN", "before_relaxation": {"source": "a calculated one from the Alexandria database", "space_group": "P4/mmm", "cell": {"a": 3.926, "c": 3.606}, "sites": [["Pt", "2e", 0, 0.5, 0.5], ["Ni", "1a", 0, 0, 0], ["Al", "1c", 0.5, 0.5, 0]]}}, "values": {"formation_energy_eV_per_atom": -0.711, "energy_above_hull_meV_per_atom": 0, "cohesive_energy_eV_per_atom": 5.61, "band_gap_eV": 0.0, "states_at_fermi_level_per_eV_per_atom": 0.42, "unenhanced_sommerfeld_coefficient_mJ_per_K2_per_mol_of_atoms": 0.99, "density_g_per_cm3": 14.59, "volume_Å3_per_atom": 13.54, "magnetic_order": "ferromagnetic", "kind_of_order_is_decided_in_this_method": true, "net_moment_μB_per_formula_unit": 0.85, "formation_energy_with_spin_orbit_eV_per_atom": -0.691, "band_gap_with_spin_orbit_eV": 0.0, "states_at_fermi_level_with_spin_orbit_per_eV_per_atom": 0.45, "dimensions_of_bonding": 3, "is_polar": false, "nearest_neighbours_Å": {"Pt–Al": 2.64, "Pt–Ni": 2.64}, "neighbours": {"Pt": "4 Ni at 2.64 Å, 4 Al at 2.64 Å and 4 Pt at 2.75 Å [cuboctahedron]", "Ni": "8 Pt at 2.64 Å and 4 Al at 2.75 Å [cuboctahedron]", "Al": "8 Pt at 2.64 Å and 4 Ni at 2.75 Å [cuboctahedron]"}, "shortest_distances_of_other_pairs_Å": {"Ni–Ni": 3.58, "Al–Al": 3.58}, "lowest_mixture_of_other_formulas": [{"formula": "Pt2Al", "space_group": "Pmma", "share_of_atoms": 0.6, "formation_energy_eV_per_atom": -0.906, "structure_is_from": "the Materials Project"}, {"formula": "Ni3Pt", "space_group": "Pm-3m", "share_of_atoms": 0.2, "formation_energy_eV_per_atom": -0.09, "structure_is_from": "the Materials Project"}, {"formula": "Ni2PtAl", "space_group": "P4/mmm", "share_of_atoms": 0.2, "formation_energy_eV_per_atom": -0.592, "structure_is_by_analogy": true}], "energy_above_that_mixture_meV_per_atom": -31}, "notes_on_the_results": {"notes": ["Learned potentials relaxed some other structures of this formula and put them higher, and DFT didn't calculate them. The nearest is in space group Fm-3m, and is estimated to lie about 65 meV per atom higher.", "The relaxed crystal is itself among the listed phases, one from Alexandria."]}, "run_times": {"relaxation_and_ground_state": ["The learned potential PET-OMat, first guess at the structure, which DFT may not use (4 atoms): 12 s on 4 vCPUs (AMD EPYC).", "Our DFT code, r²SCAN single point, 10 runs: from 5 s (4 atoms, 160 k-points, spin-polarised) to 22 s (8 atoms, 810 k-points, spin-polarised) on 4 vCPUs (AMD EPYC), summing to 2.2 min.", "Our DFT code, r²SCAN single point (16 atoms, 972 k-points, spin-polarised): 44 s on 16 vCPUs (AMD EPYC).", "Our DFT code, r²SCAN relaxation (4 atoms, 686 k-points, spin-polarised, 4 steps): 15 s on 4 vCPUs (AMD EPYC).", "Our DFT code, r²SCAN relaxation, 4 runs (spin-polarised): from 13 s (8 atoms, 810 k-points, 4 steps) to 59 s (16 atoms, 972 k-points, 4 steps) on 16 vCPUs, summing to 1.8 min.", "Our DFT code, r²SCAN single point, 2 runs (8 atoms, 432 k-points, spin-polarised, light settings): 16 to 34 s each on 4 vCPUs (AMD EPYC).", "Our DFT code, r²SCAN single point with band energies (4 atoms, 3,888 k-points, bands at 354 k-points, spin-polarised): 16 s on 16 vCPUs (AMD EPYC).", "Our DFT code, r²SCAN single point with density of states (4 atoms, 2,662 k-points, spin-polarised): 30 s on 4 vCPUs (AMD EPYC).", "Our DFT code, r²SCAN+SOC single point with density of states (4 atoms, 2,662 k-points): 54 s on 16 vCPUs (AMD EPYC).", "Together these used 75 vCPU-minutes."]}}